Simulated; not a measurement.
{"formula": "PbPdSi(P2O7)2", "space_group": "P2_1/m", "property": "effective masses", "method": {"name": "r²SCAN without spin–orbit coupling or phonons, as the bare bands' conductivity masses, averaged over each edge's carriers at 300 K", "program": "The DFT code and BoltzTraP2 26.3.1"}, "notes": ["A carrier's mass is the harmonic mean over directions.", "The distance to the next band is the least at one k-point, among the states within 0.1 eV of the edge.", "Values are capped at 50 mₑ. A heavier mass is only rough, and the interpolation's noise can make it far too light.", "Coordinates of k are in the reciprocal axes of the conventional cell.", "The remaining notes are on the crystal's structure and ground state.", "In our tests on compounds of Rh, Ir, Pd, Pt or Au with oxygen or a halogen, the gap in r²SCAN was typically 30 to 50% narrower than HSE06's, which may itself be too wide."], "caution": "Some of these results are doubtful; see the notes after them.", "structure": {"cell": {"a": 4.613, "b": 17.258, "c": 6.457, "beta": 102.1}, "sites": [["Pb", "2e", 0.1152, 0.25, 0.8623], ["Pd", "2e", 0.6236, 0.25, 0.3571], ["Si", "2a", 0, 0, 0], ["P", "4f", 0.1203, 0.1232, 0.3518], ["P", "4f", 0.432, 0.0861, 0.7774], ["O", "4f", 0.0655, 0.5683, 0.8059], ["O", "4f", 0.0677, 0.6702, 0.5247], ["O", "4f", 0.1578, 0.074, 0.872], ["O", "4f", 0.314, 0.1716, 0.236], ["O", "4f", 0.3271, 0.0718, 0.5268], ["O", "4f", 0.3442, 0.522, 0.159], ["O", "4f", 0.4652, 0.6685, 0.1859]], "relaxed_in": "r²SCAN", "starting_structure": "a calculated one from the Materials Project"}, "values": {"electron_mass_mₑ": 14, "electron_masses_by_direction_mₑ": {"at 4° from a": 5.9, "along b": 29, "at 4° from the normal to the ab plane": "over 50"}, "electron_density_of_states_mass_mₑ": 13, "effective_density_of_conduction_states_at_300_K_per_cm3": 1.2e+21, "conduction_bottom_at": "zone-boundary point k = (0, 0, 0.5)", "distance_to_the_next_conduction_band_eV": 0.0, "hole_mass_mₑ": 4.6, "hole_masses_by_direction_mₑ": {"at 3° from a": 1.6, "at 3° from the normal to the ab plane": 25, "along b": "over 50"}, "hole_density_of_states_mass_mₑ": 7.0, "effective_density_of_valence_states_at_300_K_per_cm3": 4.7e+20, "valence_top_at": "zone-boundary point k = (0.5, 0, −0.5)", "distance_to_the_next_valence_band_eV": 0.0}, "ground_state": {"method": "r²SCAN", "program": "dft", "energy_above_hull_meV_per_atom": 0, "magnetic_order": "none"}, "notes_on_the_results": {"notes": ["Electrons, whose edge lies at the zone-boundary point k = (0, 0, 0.5): 5.92 mₑ at 4° from a, 28.8 along b and 120 at 4° from the normal to the ab plane, with a harmonic mean of 14.1. Their density-of-states mass, with all bands and valleys, is 13.0 mₑ. At the edge's own wavevector, the next band lies 0.02 eV higher. Among the states within 0.1 eV of the edge, that vertical distance falls to zero.", "Holes, whose edge lies at the zone-boundary point k = (0.5, 0, −0.5): 1.65 mₑ at 3° from a, 25.4 at 3° from the normal to the ab plane and 160 along b, with a harmonic mean of 4.61. Their density-of-states mass, with all bands and valleys, is 7.04 mₑ. At the edge's own wavevector, the next band lies 0.01 eV lower. Among the states within 0.1 eV of the edge, that vertical distance falls to zero.", "The gap of these bands, 2.30 eV, is well under HSE06's with spin–orbit coupling, 4.00, so their edges may be other states than the real ones, or have other shapes."], "on_the_method": {"known_error": "We have no test on bands as narrow as its electrons' and holes', whose masses depend strongly on the functional, and whose real carriers often hop as small polarons."}}, "run_times": {"this_property": ["r²SCAN single point with band energies, 4 runs (42 atoms, 20 k-points): from 23 s (bands at 42 k-points) to 95 s (bands at 320 k-points) on 16 vCPUs (AMD EPYC), summing to 4.5 min.", "BoltzTraP2, band interpolation and Boltzmann transport (42 atoms, 8 bands, 248 irreducible k-points): 3 s on 4 vCPUs (AMD EPYC).", "Together these used 72 vCPU-minutes."]}}